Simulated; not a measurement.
{"what": "Modifying a surface, as before an etch: added HCl, on bare rutile TiO₂(110)", "coverage": "3 HCl molecules in the cell, which is 2.6 per nm², or 1/2 for each (1×1) cell of the unreconstructed face", "series": "The coverage changes, through 1, 2, 3, 4, 6 and 9 in the cell.", "method": "Plane-wave PAW DFT in our DFT code, with a smooth cutoff centred on 570 eV, a Γ-centred 2×2 mesh, a dipole correction, and Gaussian smearing of 0.02 eV, extrapolated to zero. Slabs and gases were relaxed in r²SCAN+rVV10. RPBE, rev-vdW-DF2 and HSE06 are single points on the r²SCAN+rVV10 structures and lattice, and of those only rev-vdW-DF2 has dispersion. The cell keeps the untreated lattice, so a modified layer can be strained. Energies have no zero-point, thermal or spin–orbit terms, and none is a barrier. Each slab's energy had a search for lower electronic states, spin-polarised ones included (a lighter one in HSE06). Each gas is the lowest of a few shapes, in each functional's own lowest spin, which needn't be the measured ground state.", "starting_surface": "Ti₃₆H₁₂O₇₈, over 114.8 Å². The slab was cut from the bulk crystal, with 3 trilayers, of which the lowest is held. Its back has split water, which stands in for the crystal below. Binding on this face swings with the number of layers. On the bare slab, split water is bound about 0.1 eV (8%) more strongly than the mean for six and seven layers, and NH₃ within 2% of it. The slab's highest filled level lies in its lower half, about 0.3 eV inside the upper half's gap.", "search": "Basin hopping with short anneals, on the learned potentials PET-MAD-XS and PET-MAD-S (1.6), which have no spin, tried 7,156 structures, with the added atoms on the surface, in its bonds and beneath it. The lowest structures at a lower coverage (repeated at other sites) and with other added elements were also tried here, first on a learned potential. The surface's own atoms could move, but none was added or lost. A structure didn't count if a molecule had come off (but for a hydride that hydrogen bonds hold), if two like added atoms had bonded, if one lay among the held atoms, or if it stood over 6 Å above the starting top. DFT calculated 17 of them and relaxed 17, with PET-MAD-S choosing the optimiser's steps. The lowest in this cell needn't be the real surface's form, nor one that it can reach.", "known_errors": "This surface's values haven't been checked against measurements. On elemental metals, r²SCAN+rVV10 overbound 14 measured adatoms by a mean 12% of their bonds (0.41 eV), and RPBE erred by 5%. Against nine measured enthalpies of reactions among main-group gases, the bare electronic energies were off by a mean 2% (0.16 eV) in r²SCAN+rVV10, 8% in RPBE, 5% in rev-vdW-DF2 and 2% in HSE06. Against four of tungsten's fluorides, which also lack spin–orbit coupling, r²SCAN+rVV10 overbound by a mean 7% (0.9 eV). Removal energies haven't been checked against measurements, and aren't etch rates. They can jump by several eV between coverages, with how well the hole heals. Of about 1,600 whose remaining atoms another calculation also reached, a fifth were over 10% lower with the rest in its lowest known form. RPBE's removal energies can be far below the others'. In one test each on Si, TiN and HfO₂, relaxing the slabs in RPBE at its own volume raised them by 1, 5 and 19% (up to 0.65 eV), which closed under a fifth of that difference. A second search, twice as hard and from another seed, ended over 0.05 eV a cell above or below the first in 3 of 78 plain overlayers, and in 33 of 76 rebuilt layers. Those 33 differed by a median 3% of the mean reaction energy (0.04 eV), and four by over 10%. On the same structures and one k-point, VASP differed from our DFT code by a mean 0.7% in both 173 reaction energies (0.01 eV) and 100 removal energies (0.03 eV).", "lowest_structure_in_r²SCAN+rVV10": "The added atoms lie on the surface, and break none of its back bonds. Still whole: 0 of the 3 HCl.", "reaction_energies_eV (negative is downhill)": [{"reaction": "HCl(g) → HCl(surface, split or whole)", "mean_from_the_starting_surface": {"r²SCAN+rVV10": -1.39, "RPBE": -0.53, "rev-vdW-DF2": -1.19, "HSE06": -1.05}, "methods_on_its_sign": "they agree", "mean_from_2_to_3_in_the_cell": {"r²SCAN+rVV10": -1.19, "RPBE": -0.27, "rev-vdW-DF2": -1.0, "HSE06": -0.8}}], "taking_off_an_atom": {"about": "The energy to take one atom of the surface into the gas, alone or with ligands from within 5 Å. PET-MAD-S ranked up to 12 unlike atoms that have enough within that reach, mostly with only their own and the nearest others, and DFT relaxed what the easiest of those left behind. That had no further search, so each value is an upper bound on its reaction's energy in this cell. A lone atom was taken from a modified site. Bonds and moves are net changes, since a like atom can drop into the hole. Only these products were tried.", "from_this_surface": [{"leaves_as": "H₂O(g)", "its_unpaired_electrons_in_r²SCAN+rVV10": 0, "energy_eV": {"r²SCAN+rVV10": 2.3, "RPBE": 1.08, "rev-vdW-DF2": 1.94, "HSE06": 1.91}, "methods_on_the_sign": "they agree", "bonds_cut": {"Ti–O": 2, "O–H": 1}, "its_ligands": "It had 1 of its 2 ligands, and took 1 from other atoms.", "atoms_tried": 9, "largest_move_of_the_rest_Å": 0.3}]}, "the_modified_layer": {"about": "All in r²SCAN+rVV10, as means over each group. For the surface's own atoms, two numbers are the values before and after the modification. Bonds are judged by distance. A back bond joins two of the starting surface's atoms, other than H and terminal groups, and counts as broken once it's 25% longer or another atom has gone into it. ICOHP (more negative for a stronger covalent bond, and not a bond energy) and the bond order ICOBI come from our DFT code's own, still provisional projection, and compare only between bonds of the same elements. Bader's charges are left out where their basins are in doubt. Löwdin's depend on the projection, and show only trends.", "added_atoms": [{"atoms": "3 Cl, bonded to 1 Ti", "height_over_those_Å": 2.27, "Bader_charge_e": -0.57, "Löwdin_charge_e": -0.33, "Cl–Ti": {"length_Å": 2.279, "ICOHP_eV": -4.27, "ICOBI": 0.87}}, {"atoms": "3 H, bonded to 1 O", "height_over_those_Å": 0.69, "Bader_charge_e": 0.62, "Löwdin_charge_e": 0.42, "H–O": {"length_Å": 0.973, "ICOHP_eV": -9.2, "ICOBI": 0.74}}], "lowest_and_highest_added_atom_over_the_starting_top_Å": [0.67, 1.18], "mean_distance_to_the_nearest_like_added_atom_Å": {"H": 4.08, "Cl": 4.14}, "the_surface's_atoms": [{"atoms": "3 O, bonded to 1 H of the added atoms", "rise_Å": 0.01, "Bader_charge_e": [-1.04, -1.23], "change_of_Löwdin_charge_e": -0.13, "back_bonds_an_atom": {"before": 2.0, "kept": 2.0}, "kept_back_bonds": {"to": "Ti", "length_Å": [1.818, 2.001], "ICOHP_eV": [-6.06, -3.69], "ICOBI": [0.989, 0.518]}}, {"atoms": "3 Ti, bonded to 1 Cl of the added atoms", "rise_Å": 0.33, "Bader_charge_e": [2.33, 2.32], "change_of_Löwdin_charge_e": -0.08, "back_bonds_an_atom": {"before": 5.0, "kept": 5.0}, "kept_back_bonds": {"to": "O", "length_Å": [1.911, 1.987], "ICOHP_eV": [-4.71, -3.9], "ICOBI": [0.727, 0.577]}}], "broken_back_bonds_in_the_cell": 0}, "levels_eV": {"about": "The edges are the highest filled and lowest empty levels on the mesh, from the vacuum over the top face. The whole slab's are often states of its untreated back, so the upper half's take only levels with a third or more of their weight above about the starting slab's middle, and can jump by 1 eV or more as a level crosses that share. They are a thin slab's, which may be surface states, and aren't the bulk's ionisation energy or electron affinity.", "edges": {"r²SCAN+rVV10": {"before": {"whole_slab": [-7.53, -5.29], "upper_half": [-7.93, -5.29]}, "after": {"whole_slab": [-7.79, -5.66], "upper_half": [-7.79, -5.54]}}, "HSE06": {"before": {"whole_slab": [-8.27, -4.87], "upper_half": [-8.65, -4.87]}, "after": {"whole_slab": [-8.39, -5.27], "upper_half": [-8.39, -5.14]}}}, "rise_of_the_vacuum_level_over_the_held_atoms'_potential": {"r²SCAN+rVV10": 0.43, "RPBE": 0.48, "rev-vdW-DF2": 0.38, "HSE06": 0.45}}, "other_structures": {"others_that_r²SCAN+rVV10_relaxed_to_within_0.01_to_0.2_eV_a_cell": 9, "some_with_other_sites_or_bonds (which needn't be the next lowest)": [{"r²SCAN+rVV10_energy_above_this_one_eV_a_cell": 0.02, "added_atoms": "3 H bonded to 1 O; 2 Cl bonded to 1 Ti; 1 Cl bonded to 2 Ti. Broken bonds of the surface's own: 2. New ones: 1."}, {"r²SCAN+rVV10_energy_above_this_one_eV_a_cell": 0.03, "added_atoms": "3 Cl bonded to 1 Ti; 3 H bonded to 1 O. Broken bonds of the surface's own: 1."}]}, "structure": {"about": "Relaxed in r²SCAN+rVV10, in Cartesian Å, and without its 84 deepest atoms.", "cell": [[10.972, 0.0, 0.0], [3.312, 10.46, 0.0], [0.0, 0.0, 30.0]], "added": ["Cl 2.31 1.88 13.26", "Cl 9.30 6.97 13.23", "Cl 12.16 8.67 13.22", "H 8.03 9.02 12.83", "H 11.91 3.81 12.78", "H 2.36 6.70 12.75"], "others": ["O 7.65 9.54 12.10", "O 2.81 6.13 12.10", "O 11.49 4.33 12.08", "O 9.09 2.60 12.06", "O 6.69 0.83 12.04", "O 5.26 7.85 12.02", "Ti 7.86 1.75 10.99", "Ti 2.39 1.73 10.98", "Ti 9.53 6.96 10.97", "Ti 11.94 8.73 10.94", "O 6.68 3.36 10.94", "O 5.23 5.35 10.93", "Ti 4.13 7.01 10.92", "Ti 10.17 3.42 10.90", "O 4.33 1.62 10.90", "O 5.26 10.32 10.88", "O 9.10 0.14 10.87", "O 9.06 5.06 10.86", "Ti 5.58 0.06 10.86", "O 10.00 8.84 10.86", "O 11.46 6.80 10.85", "O 2.87 3.65 10.85", "O 11.42 1.86 10.85", "Ti 6.40 8.67 10.84", "O 7.57 7.08 10.81", "O 2.92 8.58 10.81", "Ti 1.66 5.23 10.68", "Ti 4.76 3.49 10.59", "Ti 3.33 10.45 10.56", "Ti 7.16 5.22 10.56", "O 7.60 9.60 9.52", "O 9.06 2.61 9.52", "O 6.69 0.88 9.52", "O 2.89 6.06 9.52", "O 5.24 7.82 9.51", "O 11.45 4.37 9.51", "O 9.52 6.96 8.86", "O 11.94 8.72 8.85", "O 2.40 1.74 8.84", "O 4.79 3.49 8.81", "O 7.14 5.20 8.80", "O 3.33 10.46 8.79"]}, "run_times": ["r²SCAN+rVV10 relaxation of the starting surface in our DFT code, with other functionals' single points (126 atoms): 2,396 s on 16 vCPUs (Intel Xeon).", "r²SCAN+rVV10 relaxations of a gas in our DFT code, with other functionals' single points, 2 runs (2 to 3 atoms): 291 to 800 s each on 8 vCPUs (AMD EPYC).", "relaxations with the treatment undone, on the learned potential PET-MAD-S (1.6): 28 s on 16 vCPUs (Intel Xeon).", "HSE06 single points in our DFT code, from r²SCAN+rVV10's states, 2 runs (126 to 132 atoms): 1,237 to 3,459 s each on 32 vCPUs (AMD EPYC 9755, Intel Xeon).", "basin hopping on the learned potentials PET-MAD-XS and PET-MAD-S (1.6), 2 runs (132 atoms): 1,719 to 1,898 s each on 16 vCPUs (AMD EPYC).", "r²SCAN+rVV10 relaxations of a coverage's candidates in our DFT code, with other functionals' single points, 2 runs (132 atoms): 679 to 9,842 s each on 16 vCPUs (AMD EPYC, Intel Xeon).", "relaxations with a learned potential, and not DFT, 3 runs (132 atoms): 2 to 3 s each on one shared H100.", "r²SCAN+rVV10 relaxations of the surfaces that products leave behind, in our DFT code, with other functionals' single points (129 atoms): 1,230 s on 16 vCPUs (Intel Xeon)."]}